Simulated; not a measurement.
{"formula": "In3VF6", "space_group": "Pnnm", "property": "effective masses", "method": {"name": "r²SCAN+U without spin–orbit coupling or phonons, as the bare bands' conductivity masses, averaged over each edge's carriers at 300 K", "program": "The DFT code and BoltzTraP2 26.3.1"}, "notes": ["A carrier's mass is the harmonic mean over directions.", "The distance to the next band is the least at one k-point, among the states within 0.1 eV of the edge.", "A density-of-states mass is that of one band with both spins which would hold as many carriers.", "Spin–orbit coupling on its heavy atoms can change the masses markedly.", "The moments are held in their order, which a real crystal may have lost at 300 K. Another order, even of nearly the same energy, can halve or double a heavy mass.", "Values are capped at 50 mₑ. A heavier mass is only rough, and the interpolation's noise can make it far too light.", "These masses can depend strongly on the U, and with the same U two codes differed by a quarter in one of our tests. Real carriers in such a crystal may hop as small polarons, which are left out.", "Coordinates of k are in the reciprocal axes of the conventional cell.", "The remaining notes are on the crystal's structure and ground state.", "In our tests on five chlorides and bromides, the gap in r²SCAN with a U was up to 1.5 eV too narrow. We have tested no fluoride, whose gap may be several eV too narrow.", "r²SCAN+U can choose the wrong magnetic order, or give one to a crystal that really has none."], "caution": "Some of these results are doubtful; see the notes after them.", "structure": {"cell": {"a": 7.612, "b": 8.654, "c": 5.552}, "sites": [["In", "2a", 0, 0, 0], ["In", "4g", 0.4181, 0.2738, 0], ["V", "2c", 0, 0.5, 0], ["F", "4g", 0.1205, 0.2953, 0], ["F", "8h", 0.1572, 0.5733, 0.2461]], "relaxed_in": "r²SCAN+U (U = 1 eV on V)", "starting_structure": "a calculated one from the Alexandria database"}, "values": {"electron_mass_mₑ": 24, "electron_masses_by_direction_mₑ": {"along c": 8.8, "along a": "over 50", "along b": "over 50"}, "electron_density_of_states_mass_mₑ": 14, "effective_density_of_conduction_states_at_300_K_per_cm3": 1.3e+21, "conduction_bottom_at": "zone-boundary point k = (0, 0.5, 0)", "distance_to_the_next_conduction_band_of_its_spin_eV": 0.0, "distance_to_the_conduction_bottom_of_the_other_spin_eV": 0.38, "hole_mass_mₑ": 0.6, "hole_masses_by_direction_mₑ": {"along c": 0.22, "along a": 3.5, "along b": 4.7}, "hole_density_of_states_mass_mₑ": 1.1, "effective_density_of_valence_states_at_300_K_per_cm3": 3e+19, "valence_top_at": "Γ", "distance_to_the_next_valence_band_of_its_spin_eV": 0.0, "distance_to_the_valence_top_of_the_other_spin_eV": 0.02}, "ground_state": {"method": "r²SCAN+U", "program": "dft", "energy_above_hull_meV_per_atom": 34, "magnetic_order": "ferromagnetic", "kind_of_order_is_decided_in_this_method": false}, "notes_on_the_results": {"notes": ["The conduction band comes within 0.02 eV of its bottom at Γ too.", "Electrons, whose edge lies at the zone-boundary point k = (0, 0.5, 0): 8.81 mₑ along c, 110 along a and 920 along b, with a harmonic mean of 24.3. Their band comes within 0.02 eV of that edge at Γ, where the gap counts as direct. Their density-of-states mass, that of one band with both spins which would hold as many carriers as all their valleys do, is 13.7 mₑ. Two bands of one spin meet at the edge. The other spin's edge lies about 0.38 eV higher.", "HSE06 puts the conduction bottom at zone-boundary point k = (0.5, 0.5, 0.5), so the electrons' masses may differ from these.", "The remaining notes are on the crystal's structure and ground state.", "The crystal's relaxation began in space group P2_1/c with 20 atoms in the primitive cell, and ended within 0.03 Å of the higher symmetry of space group Pnnm.", "The magnetic order is undecided, since the lowest states are too close to rank with confidence."], "on_the_method": {"known_error": "We have no test on magnets or on bands as narrow as its electrons', whose masses depend strongly on the functional and the U, and whose real carriers often hop as small polarons."}}, "run_times": {"this_property": ["r²SCAN+U single point with band energies, 7 runs (20 atoms, 112 k-points, spin-polarised): from 28 s (bands at 1 k-point) to 82 s (bands at 320 k-points) on 16 vCPUs (AMD EPYC), summing to 6.5 min.", "BoltzTraP2, band interpolation and Boltzmann transport (20 atoms, 12 bands, 818 irreducible k-points): 29 s on 4 vCPUs (AMD EPYC).", "Together these used 1.8 vCPU-hours."]}}